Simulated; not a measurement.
{"material": "amorphous SiO₂/largely crystalline HfO₂ with an oxide layer of 75% Gd and 25% V", "family": "dipole layers between amorphous silica and largely crystalline hafnia", "design": {"dopant": "V", "codopant": "Gd", "share": 75}, "added_cations_1e14_per_cm2": {"Gd": 5.44, "V": 1.81}, "method": "Learned potentials made this structure. NEP89 quenched the two films, and PET-MAD relaxed them, and then, with every mass set to 25 u, melted the middle of the stack at 5000 K, held it at 3200 K for 4.5 ps, cooled it to 1400 K in 9 ps and then to 100 K, and relaxed it. r²SCAN in VASP at 420 eV (PAW, Γ point, dipole correction) then relaxed it for up to 12 steps, towards 0.12 eV/Å. Atoms tagged 0 stayed where the potentials put them, and those tagged 2 moved as one body. A threshold shift is the vacuum step of a blank, which is the same stack with a layer of HfO₂, less this stack's. The learned potential is poor for open 4f shells, so it melted Y in place of Gd, and only the DFT relaxation tells the two apart. There Gd is trivalent, with its 4f electrons held in the core, so their levels are left out of the gap. Our DFT code has no PAW file of Eu, Gd or Yb with 4f in the core, so VASP calculated these cells. The undoped ones are our DFT code's.", "check_against_measurements": "This method missed its check: for six elements, differences between mean shifts were 0.32 V off, where 0.25 was allowed and predicting no change gives 0.44. That supports a large change's direction, and not its size. The other quantities are unchecked. Measured with Gd alone, in other stacks: about −0.35 V from a cap of unknown dose, though +0.11 V without the gate's silicon overlayer (Caraveo-Frescas et al., Applied Physics Letters, 2012). No measured shift was compared for V.", "limits": "There is no silicon channel, gate metal or fixed charge, and the layer was put at the interface by hand. The potentials have no explicit long-range electrostatics. PET-MAD's energies favour large dipoles more than r²SCAN's do, so it probably exaggerates differences between layers. The slab's free faces can set its gap. The melt's height is fixed by an assumed volume for each oxide, which the added thickness mostly repeats.", "note": "This is one small glass. Its step scatters from glass to glass by 0.6 to 1.2 V, depending on the layer, so only the mean of many is a prediction. A state's shares are of its weight inside VASP's PAW spheres, and another division would give other shares.", "zero_of_the_shifts": "The blank only adds HfO₂ to HfO₂, which should shift nothing, yet its vacuum step lies 0.26 ± 0.05 V from that of the stack with no layer, for an unknown cause. So the zero of these shifts is unsure by about that much, and those from the blank were mostly more negative than the measured ones.", "threshold_shift_of_all_cells_V": {"mean": -0.349, "standard_error": 0.066, "cells": 128, "mean_from_the_stack_with_no_layer": -0.084}, "r2SCAN": {"vacuum_step_hafnia_less_silica_eV": -1.266, "slab_gap_eV": 2.239, "highest_filled_state_shares": {"O": 0.91, "Si": 0.0, "Hf": 0.08, "Gd": 0.01, "V": 0.0}, "lowest_empty_state_shares": {"O": 0.17, "Si": 0.0, "Hf": 0.0, "Gd": 0.02, "V": 0.8}, "threshold_shift_V": -0.559, "largest_force_left_eV_per_angstrom": 0.219, "dopants": {"Gd": {"effective_coordination_number": 5.53, "oxygen_bond_angstrom": 2.299, "share_of_its_oxygens_on_Si": 0.19, "share_of_its_oxygens_on_Hf": 0.67}, "V": {"effective_coordination_number": 3.98, "oxygen_bond_angstrom": 1.736, "share_of_its_oxygens_on_Si": 0.44, "share_of_its_oxygens_on_Hf": 0.0}}, "Si_O_Si_bridges": 43, "oxygens_on_one_Si": 10, "O_O_bonds": 0}, "structure_from_the_learned_potentials": {"cell_angstrom": [10.5, 10.5, 29.0], "elements": "O Si O O O O O O Si Si O O O Si O O O Si O O Si O O O Si Si O Si Si Si Si O O O O O O Si Si O Si O Si O O O O O Si Si O O O Si O O O Si O O Si O Si O O Si Si O O O O O Hf O O O Hf O O O O O O O O O Hf O Hf O O O O O O O Hf O O O O O Hf O Hf O O O Hf O Hf Hf Hf O O O Hf O Hf Hf O O O Hf Hf O Hf O Hf O O Hf O O O Hf O Hf Hf Hf O Hf O O O O O Gd O O V O O O Gd O O Gd Gd O V O Gd O O Gd", "tags": "1100001100011111010100011011000110001000100101011100010010010101011010002121112222112222121221221112211112122222121211112112212221221111121221111111111111111111111111", "positions_angstrom": [[9.222, 5.015, 9.74], [0.823, 1.135, 9.2], [7.84, 9.416, 5.555], [8.157, 5.403, 7.345], [1.144, 0.239, 5.802], [3.814, 4.537, 5.543], [7.726, 8.993, 12.975], [6.673, 0.875, 9.627], [5.002, 1.686, 6.078], [2.759, 5.348, 6.505], [5.724, 2.92, 5.332], [7.504, 4.224, 14.486], [5.264, 5.675, 9.901], [3.638, 9.984, 11.3], [9.432, 4.936, 12.446], [2.431, 8.773, 11.391], [7.448, 3.324, 8.853], [8.519, 5.374, 11.167], [1.737, 1.59, 7.924], [4.478, 9.868, 9.896], [8.158, 5.497, 5.717], [0.932, 2.723, 5.604], [3.029, 6.828, 5.924], [5.242, 3.067, 10.015], [0.931, 9.286, 10.979], [9.995, 9.21, 8.608], [10.22, 8.58, 10.111], [1.951, 2.059, 11.811], [6.322, 9.556, 6.121], [4.019, 7.942, 6.539], [8.679, 4.283, 8.395], [10.066, 3.541, 14.825], [0.219, 9.836, 12.324], [1.177, 5.092, 6.404], [6.14, 9.698, 7.739], [0.122, 8.522, 5.559], [4.847, 4.382, 12.218], [4.744, 5.787, 8.401], [5.435, 4.437, 5.786], [9.903, 0.354, 8.657], [7.116, 8.064, 11.766], [5.652, 0.36, 5.461], [0.051, 3.935, 6.182], [8.207, 6.938, 11.33], [9.838, 3.474, 7.577], [7.182, 4.484, 11.272], [8.956, 8.503, 7.595], [3.203, 1.077, 11.462], [3.493, 4.577, 13.046], [6.212, 2.279, 8.98], [4.578, 7.365, 7.976], [5.369, 8.294, 5.708], [9.338, 4.465, 5.228], [8.114, 9.352, 14.509], [8.583, 6.984, 5.317], [2.973, 9.179, 6.449], [0.938, 2.215, 10.474], [1.333, 9.26, 6.406], [5.412, 1.902, 7.623], [1.783, 9.113, 14.558], [9.041, 8.372, 5.973], [7.401, 8.574, 15.738], [1.845, 1.586, 6.304], [4.453, 9.553, 12.603], [5.596, 4.886, 7.348], [5.641, 4.397, 10.851], [6.026, 9.896, 9.382], [3.397, 1.702, 5.895], [2.335, 3.59, 12.342], [3.217, 5.222, 8.088], [0.969, 8.95, 7.962], [6.674, 5.241, 5.088], [6.405, 7.708, 23.486], [3.085, 6.138, 13.1], [10.361, 5.97, 23.86], [9.227, 7.664, 18.002], [5.705, 7.53, 16.396], [9.402, 9.524, 20.078], [2.303, 9.466, 23.907], [5.108, 9.457, 23.856], [2.622, 4.21, 22.083], [10.402, 4.221, 21.896], [3.802, 2.4, 20.167], [6.281, 2.332, 20.01], [2.304, 5.96, 23.901], [7.878, 0.711, 22.095], [6.404, 0.709, 23.483], [7.55, 9.462, 23.912], [0.007, 4.187, 19.794], [10.408, 0.712, 21.899], [9.441, 1.396, 17.935], [10.354, 2.473, 23.85], [2.627, 0.711, 22.092], [7.723, 0.408, 14.886], [5.158, 7.702, 21.898], [7.88, 7.715, 22.102], [7.78, 9.044, 18.864], [1.432, 5.496, 19.328], [4.8, 8.953, 15.241], [5.151, 4.207, 21.89], [2.298, 2.465, 23.902], [1.544, 7.587, 17.743], [2.656, 1.591, 18.556], [9.109, 2.52, 20.284], [10.358, 0.866, 19.659], [10.41, 7.727, 21.907], [1.136, 2.53, 19.65], [7.874, 4.217, 22.09], [3.742, 5.96, 22.373], [7.545, 2.462, 23.901], [8.992, 5.965, 22.386], [1.154, 4.214, 23.479], [2.683, 5.834, 17.764], [5.157, 0.704, 21.895], [2.179, 2.373, 16.888], [5.107, 5.953, 23.852], [5.051, 7.805, 19.716], [6.958, 7.168, 19.335], [8.14, 5.874, 18.329], [4.316, 7.752, 13.553], [5.103, 2.46, 23.848], [4.292, 7.084, 17.86], [4.193, 5.948, 20.231], [1.16, 7.715, 23.49], [1.154, 0.714, 23.484], [6.562, 9.392, 20.391], [3.743, 9.461, 22.378], [7.55, 5.958, 23.91], [8.987, 2.466, 22.376], [9.279, 4.149, 18.143], [10.36, 9.473, 23.87], [3.738, 2.461, 22.372], [1.728, 5.491, 16.079], [0.332, 0.852, 15.31], [3.975, 9.46, 20.227], [7.744, 2.572, 18.659], [6.917, 5.894, 16.752], [6.4, 4.21, 23.478], [5.45, 0.494, 19.803], [8.996, 9.466, 22.39], [2.628, 7.713, 22.094], [5.006, 4.067, 19.725], [4.191, 4.301, 17.862], [6.839, 4.459, 19.028], [9.743, 9.115, 14.679], [9.36, 5.937, 20.184], [5.877, 9.002, 17.903], [5.88, 0.181, 16.44], [7.164, 0.501, 18.455], [4.468, 0.854, 18.004], [9.045, 4.785, 14.17], [1.469, 0.029, 18.945], [3.762, 3.832, 14.498], [9.408, 6.186, 15.004], [1.723, 3.071, 15.02], [6.845, 8.885, 10.368], [5.85, 7.297, 12.416], [5.609, 4.32, 15.849], [0.361, 7.654, 19.566], [1.36, 1.461, 13.226], [0.658, 10.222, 14.049], [1.512, 10.402, 9.959], [0.537, 7.436, 15.863], [6.91, 2.52, 16.727], [4.949, 6.324, 15.015], [8.961, 1.915, 15.84]]}, "structure_after_r2SCAN": {"cell_angstrom": [10.5, 10.5, 29.0], "elements": "O Si O O O O O O Si Si O O O Si O O O Si O O Si O O O Si Si O Si Si Si Si O O O O O O Si Si O Si O Si O O O O O Si Si O O O Si O O O Si O O Si O Si O O Si Si O O O O O Hf O O O Hf O O O O O O O O O Hf O Hf O O O O O O O Hf O O O O O Hf O Hf O O O Hf O Hf Hf Hf O O O Hf O Hf Hf O O O Hf Hf O Hf O Hf O O Hf O O O Hf O Hf Hf Hf O Hf O O O O O Gd O O V O O O Gd O O Gd Gd O V O Gd O O Gd", "tags": "1100001100011111010100011011000110001000100101011100010010010101011010002121112222112222121221221112211112122222121211112112212221221111121221111111111111111111111111", "positions_angstrom": [[9.19, 5.036, 9.726], [0.806, 1.119, 9.172], [7.84, 9.416, 5.555], [8.157, 5.403, 7.345], [1.144, 0.239, 5.802], [3.814, 4.537, 5.543], [7.455, 8.771, 13.02], [6.642, 0.9, 9.637], [5.002, 1.686, 6.078], [2.759, 5.348, 6.505], [5.724, 2.92, 5.332], [7.366, 4.04, 14.307], [5.286, 5.686, 9.881], [3.596, 10.11, 11.211], [9.38, 5.078, 12.368], [2.41, 8.836, 11.467], [7.448, 3.324, 8.853], [8.423, 5.411, 11.101], [1.737, 1.59, 7.924], [4.38, 9.958, 9.778], [8.158, 5.497, 5.717], [0.932, 2.723, 5.604], [3.029, 6.828, 5.924], [5.212, 3.085, 10.0], [0.888, 9.282, 10.982], [9.995, 9.21, 8.608], [10.224, 8.542, 10.087], [1.839, 2.102, 11.719], [6.322, 9.556, 6.121], [4.019, 7.942, 6.539], [8.679, 4.283, 8.395], [9.904, 3.629, 14.629], [0.061, 9.836, 12.251], [1.177, 5.092, 6.404], [6.14, 9.698, 7.739], [0.122, 8.522, 5.559], [4.695, 4.447, 12.16], [4.744, 5.787, 8.401], [5.435, 4.437, 5.786], [9.903, 0.354, 8.657], [6.895, 8.026, 11.681], [5.652, 0.36, 5.461], [0.051, 3.935, 6.182], [8.008, 6.946, 11.202], [9.838, 3.474, 7.577], [7.124, 4.467, 11.292], [8.956, 8.503, 7.595], [3.14, 1.184, 11.378], [3.261, 4.66, 12.861], [6.196, 2.302, 8.98], [4.578, 7.365, 7.976], [5.369, 8.294, 5.708], [9.338, 4.465, 5.228], [7.89, 9.342, 14.461], [8.583, 6.984, 5.317], [2.973, 9.179, 6.449], [0.81, 2.203, 10.406], [1.333, 9.26, 6.406], [5.412, 1.902, 7.623], [1.593, 9.222, 14.529], [9.041, 8.372, 5.973], [7.155, 8.73, 15.826], [1.845, 1.586, 6.304], [4.48, 9.67, 12.459], [5.596, 4.886, 7.348], [5.58, 4.412, 10.852], [5.958, 9.946, 9.353], [3.397, 1.702, 5.895], [2.165, 3.649, 12.134], [3.217, 5.222, 8.088], [0.969, 8.95, 7.962], [6.674, 5.241, 5.088], [5.969, 7.531, 23.056], [2.778, 6.194, 12.832], [9.925, 5.792, 23.429], [8.991, 7.489, 17.601], [5.38, 7.486, 16.104], [8.919, 9.351, 19.663], [1.867, 9.288, 23.476], [4.672, 9.28, 23.426], [2.185, 4.033, 21.652], [9.966, 4.044, 21.466], [3.355, 2.298, 19.793], [5.834, 2.182, 19.599], [1.867, 5.783, 23.47], [7.441, 0.534, 21.665], [5.967, 0.531, 23.052], [7.113, 9.285, 23.482], [-0.387, 3.982, 19.392], [9.972, 0.535, 21.469], [8.999, 1.241, 17.552], [9.917, 2.296, 23.42], [2.191, 0.533, 21.661], [7.446, 0.395, 14.603], [4.722, 7.525, 21.468], [7.444, 7.538, 21.672], [7.412, 8.907, 18.318], [1.018, 5.286, 18.969], [4.542, 8.916, 14.944], [4.715, 4.03, 21.46], [1.861, 2.287, 23.471], [1.394, 7.479, 17.553], [2.223, 1.337, 18.34], [8.659, 2.356, 19.882], [9.879, 0.676, 19.262], [9.974, 7.549, 21.476], [0.675, 2.283, 19.384], [7.438, 4.039, 21.659], [3.305, 5.782, 21.943], [7.108, 2.285, 23.471], [8.556, 5.788, 21.956], [0.718, 4.037, 23.049], [2.397, 5.683, 17.544], [4.72, 0.527, 21.465], [1.754, 2.353, 16.821], [4.67, 5.776, 23.421], [4.711, 7.681, 19.317], [6.608, 7.062, 18.774], [7.838, 5.722, 17.909], [4.038, 7.809, 13.25], [4.666, 2.283, 23.418], [4.026, 6.897, 17.471], [3.758, 5.787, 19.784], [0.723, 7.538, 23.059], [0.718, 0.537, 23.054], [6.206, 9.193, 19.94], [3.307, 9.284, 21.948], [7.113, 5.781, 23.48], [8.551, 2.288, 21.946], [8.9, 3.948, 17.703], [9.923, 9.296, 23.44], [3.302, 2.284, 21.942], [1.428, 5.396, 15.861], [0.021, 0.952, 15.139], [3.576, 9.299, 19.822], [7.321, 2.426, 18.3], [6.65, 5.885, 16.325], [5.963, 4.032, 23.048], [5.083, 0.283, 19.398], [8.56, 9.288, 21.96], [2.192, 7.536, 21.664], [4.637, 3.9, 19.326], [3.88, 4.175, 17.474], [6.463, 4.338, 18.587], [9.514, 9.14, 14.605], [8.934, 5.724, 19.767], [5.352, 8.959, 17.628], [5.491, 0.171, 16.094], [6.76, 0.383, 18.085], [4.029, 0.743, 17.678], [8.843, 4.832, 14.031], [0.971, -0.222, 18.599], [3.488, 3.904, 14.308], [9.062, 6.215, 14.952], [1.506, 3.134, 14.935], [6.744, 8.937, 10.343], [5.552, 7.27, 12.135], [5.332, 4.278, 15.575], [0.017, 7.538, 19.248], [1.249, 1.471, 13.115], [0.451, 10.304, 13.964], [1.508, 10.39, 9.962], [0.319, 7.452, 15.702], [6.465, 2.416, 16.399], [4.687, 6.366, 14.636], [8.564, 2.048, 15.495]]}, "run_times": ["melt and quench of 2 cells with the learned potential PET-MAD, 64 runs (166 atoms): 2,123 to 7,068 s each on 4 vCPUs (AMD EPYC, Intel Xeon).", "r²SCAN relaxation in VASP, 128 runs (166 atoms): 1,186 to 7,533 s each on 16 vCPUs (AMD EPYC, Intel Xeon).", "HSE06 single point in VASP, 4 runs (166 atoms): 1,596 to 2,105 s each on 16 vCPUs (AMD EPYC)."]}